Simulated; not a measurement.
{"formula": "ZnGeP2", "space_group": "I-42d", "property": "the elastic constants, and the bulk, shear and Young's moduli", "method": {"name": "small strains, starting from the crystal as relaxed in LAK", "program": "VASP 6.6.1", "run_in": "LAK", "as_run": ["VASP strained the relaxed crystal, in LAK."], "in_general": "The cell is strained slightly along each independent direction, its atoms are relaxed, and the elastic constants are read from the stresses, in the ground state's own method and magnetic order. The moduli are Hill's means for a dense polycrystal at 0 K. They say how a perfect crystal gives at first, and nothing of when it yields or breaks. Our DFT code, VASP or ABINIT gives the forces and stresses, and our own scripts fit the constants to them. Outside our DFT code they also relax the atoms, and they correct VASP's stress for its cutoff."}, "notes": ["VASP strained the relaxed crystal, in LAK."], "structure": {"cell": {"a": 5.525, "c": 10.861}, "sites": [["Zn", "4a", 0, 0, 0], ["Ge", "4b", 0, 0, 0.5], ["P", "8d", 0.2567, 0.25, 0.125]], "relaxed_in": "LAK", "starting_structure": "a measured one from the Crystallography Open Database"}, "values": {"bulk_modulus_in_GPa": 78, "shear_modulus_in_GPa": 53, "Young's_modulus_in_GPa": 130}, "notes_on_the_results": {"notes": ["Elastic constants in GPa (atoms relaxed under strains of about 1%, x along a and y in the plane of a and b): C₁₁ = 126, C₁₂ = 55.3, C₁₃ = 52.7, C₃₃ = 128, C₄₄ = 68.5, C₆₆ = 67.9.", "A polycrystal, by Hill's mean: bulk modulus 77.8 GPa, shear modulus 53.1 GPa, Young's modulus 130 GPa, Poisson's ratio 0.22."]}, "run_times": {"this_calculation": ["The learned potential PET-OMat, finite-difference Hessian to precondition DFT's relaxation, 4 runs (8 atoms): 10 s each on 4 vCPUs (AMD EPYC), summing to 40 s.", "VASP, LAK relaxation in a fixed cell for the elastic constants, 4 runs (8 atoms, 147 k-points): from 3.4 min (3 steps) to 13 min (8 steps) on 16 vCPUs, summing to 31 min.", "Together these used 8.2 vCPU-hours."]}}